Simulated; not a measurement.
{"formula": "CaTa6Sn6", "space_group": "P6/mmm", "property": "relaxed structure and formation energy", "method": {"name": "r²SCAN", "program": "dft", "known_error": "On alloys and other crystals with few anions or none in our tests, it missed measured formation enthalpies by 0.05 eV per atom and volumes by 1.5% on average. Its competing phases and elements may have used any of our builds. Put on one zero, their energies agreed within 0.13 meV per atom in nine of ten, but about one magnetic run in fifty ended in another state."}, "notes": ["A learned potential took the relaxation's first steps, and DFT finished it. No distortion of lower symmetry was looked for, except any that an order of spins or orbitals brings, so the crystal may be unstable against one.", "The values with spin–orbit coupling rest on a further run, with no atom moved. All the others leave it out.", "The hull is built from a list of measured and predicted phases of these elements, in the same method. Most of those were relaxed by a learned potential and then loosely by DFT, which in a few left the potential's cell as it was.", "In our tests the cohesive energies of 22 transition metals missed by 0.4 eV per atom on average, and a compound carries its elements' errors in proportion.", "The states at the Fermi level are averaged over about 0.1 eV.", "A label such as Sn1 counts that element's sites, in the structure's order.", "Our list of phases has no other structure of this formula, so none was compared.", "r²SCAN puts grey tin, the reference for Sn, about 0.1 eV per atom too far below white tin, the metal (against the real difference in Mehl et al., arXiv:2010.07168). So a metal's formation energy can be about 0.1 eV too high for each Sn atom, as our fit to measured intermetallics also finds, with a wide scatter. That changes its energy above the hull only where elemental Sn is a competing phase."], "structure": {"cell": {"a": 5.761, "c": 9.669}, "sites": [["Ca", "1a", 0, 0, 0], ["Ta", "6i", 0.5, 0, 0.2506], ["Sn", "2c", "1/3", "2/3", 0], ["Sn", "2d", "1/3", "2/3", 0.5], ["Sn", "2e", 0, 0, 0.3131]], "relaxed_in": "r²SCAN", "before_relaxation": {"source": "a guess, made by putting other elements into another crystal's structure, and relaxing or resizing it with learned potentials", "space_group": "P6/mmm", "cell": {"a": 5.738, "c": 9.686}, "sites": [["Ca", "1a", 0, 0, 0], ["Ta", "6i", 0.5, 0, 0.2491], ["Sn", "2c", "1/3", "2/3", 0], ["Sn", "2d", "1/3", "2/3", 0.5], ["Sn", "2e", 0, 0, 0.3195]]}}, "values": {"formation_energy_eV_per_atom": -0.157, "energy_above_hull_meV_per_atom": 21, "cohesive_energy_eV_per_atom": 5.49, "band_gap_eV": 0.0, "states_at_fermi_level_per_eV_per_atom": 0.38, "unenhanced_sommerfeld_coefficient_mJ_per_K2_per_mol_of_atoms": 0.91, "density_g_per_cm3": 10.98, "volume_Å3_per_atom": 21.38, "magnetic_order": "none", "formation_energy_with_spin_orbit_eV_per_atom": -0.164, "band_gap_with_spin_orbit_eV": 0.0, "states_at_fermi_level_with_spin_orbit_per_eV_per_atom": 0.43, "dimensions_of_bonding": 3, "is_polar": false, "nearest_neighbours_Å": {"Ta–Ta": 2.88, "Ta–Sn": 2.93, "Ca–Sn": 3.03}, "neighbours": {"Ca": "8 Sn (2 at 3.03 and 6 at 3.33 Å)", "Ta": "4 Ta at 2.88 Å and 6 Sn (2 at 2.93 and 4 at 2.94 Å)", "Sn1": "6 Ta at 2.94 Å, 3 Ca at 3.33 Å and 3 Sn at 3.33 Å", "Sn2": "6 Ta at 2.93 Å and 3 Sn at 3.33 Å", "Sn3": "6 Ta at 2.94 Å, 1 Ca at 3.03 Å and 1 Sn at 3.61 Å"}, "shortest_distances_of_other_pairs_Å": {"Ca–Ta": 3.76}, "lowest_mixture_of_other_formulas": [{"formula": "Ta13Sn3", "space_group": "Pmmm", "share_of_atoms": 0.568, "formation_energy_eV_per_atom": -0.091, "structure_is_from": "our own calculations"}, {"formula": "CaSn2", "space_group": "R-3m", "share_of_atoms": 0.231, "formation_energy_eV_per_atom": -0.548, "structure_is_by_analogy": true}, {"formula": "Sn", "share_of_atoms": 0.201}], "energy_above_that_mixture_meV_per_atom": 21}, "notes_on_the_results": {"notes": ["The formation energy is relative to fcc Ca, bcc Ta and grey Sn.", "The relaxed crystal is itself among the listed phases, one built by analogy with a form of YNb₆Sn₆.", "No lower state came from starting with parallel spins."]}, "run_times": {"relaxation_and_ground_state": ["The learned potential PET-MAD, first guess at the structure, which DFT may not use (13 atoms): 12 s on 4 vCPUs (Intel Xeon).", "r²SCAN single point, 5 runs (13 atoms): from 12 s (144 k-points, light settings) to 21 s (48 k-points, spin-polarised) on 4 vCPUs (AMD EPYC), summing to 86 s.", "r²SCAN relaxation (13 atoms, 196 k-points, 5 steps): 12 s on 16 vCPUs (AMD EPYC).", "r²SCAN single point with band energies (13 atoms, 196 k-points, bands at 90 k-points): 13 s on 16 vCPUs (AMD EPYC).", "r²SCAN single point with density of states (13 atoms, 75 k-points, 600-point k-mesh for the density of states): 22 s on 4 vCPUs (AMD EPYC).", "r²SCAN+SOC single point with density of states (13 atoms, 75 k-points, 600-point k-mesh for the density of states): 19 s on 16 vCPUs (AMD EPYC).", "Together these used 20 vCPU-minutes."]}}